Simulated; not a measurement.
{"formula": "Sr3MgSiN4", "space_group": "Pnna", "property": "relaxed structure and formation energy", "method": {"name": "r²SCAN", "program": "dft", "known_error": "On compounds other than oxides and halides in our tests, it missed measured formation enthalpies by 0.06 eV per atom and volumes by 1.6% on average. Its competing phases and elements may have used any of our builds. Put on one zero, their energies agreed within 0.13 meV per atom in nine of ten, but about one magnetic run in fifty ended in another state."}, "notes": ["A learned potential took the relaxation's first steps, and DFT finished it. No distortion of lower symmetry was looked for, except any that an order of spins or orbitals brings, so the crystal may be unstable against one.", "The hull is built from a list of measured and predicted phases of these elements, in the same method. Most of those were relaxed by a learned potential and then loosely by DFT, which in a few left the potential's cell as it was.", "A label such as Sr1 counts that element's sites, in the structure's order.", "The formation energy is relative to fcc Sr (ferromagnetic in r²SCAN, unlike the real metal; the moments lower that metal by about 8 meV per Sr atom), hcp Mg, diamond Si and N₂ molecules.", "Our list of phases has no other structure of this formula, so none was compared.", "The gap in r²SCAN is typically 20 to 30% too narrow, by our tests."], "structure": {"cell": {"a": 5.839, "b": 10.188, "c": 9.593}, "sites": [["Sr", "4c", 0.25, 0, 0.0898], ["Sr", "8e", 0.1113, 0.1526, 0.4082], ["Mg", "4d", 0.6587, 0.25, 0.25], ["Si", "4c", 0.25, 0, 0.7664], ["N", "8e", 0.0289, 0.0793, 0.6649], ["N", "8e", 0.1221, 0.6284, 0.6353]], "relaxed_in": "r²SCAN", "before_relaxation": {"source": "a guess, made by putting other elements into another crystal's structure, and relaxing or resizing it with learned potentials", "space_group": "Pnna", "cell": {"a": 5.825, "b": 10.199, "c": 9.569}, "sites": [["Sr", "4c", 0.25, 0, 0.0893], ["Sr", "8e", 0.1112, 0.153, 0.4078], ["Mg", "4d", 0.6575, 0.25, 0.25], ["Si", "4c", 0.25, 0, 0.7655], ["N", "8e", 0.0286, 0.0799, 0.6649], ["N", "8e", 0.1216, 0.6283, 0.6361]]}}, "values": {"formation_energy_eV_per_atom": -1.116, "energy_above_hull_meV_per_atom": 0, "cohesive_energy_eV_per_atom": 4.55, "band_gap_eV": 1.98, "gap_is_direct": true, "least_direct_gap_eV": 1.98, "density_g_per_cm3": 4.32, "volume_Å3_per_atom": 15.85, "magnetic_order": "none", "dimensions_of_bonding": 3, "is_polar": false, "nearest_neighbours_Å": {"Si–N": 1.78, "Mg–N": 2.07, "Sr–N": 2.57}, "neighbours": {"Sr1": "6 N (2 at 2.57, 2 at 2.63 and 2 at 2.97 Å)", "Sr2": "7 N (5 at 2.60 to 2.96 and 2 at 3.49 to 3.55 Å), 1 Si at 3.11 Å, 2 Mg at 3.21 and 3.44 Å and 6 Sr at 3.41 to 3.63 Å [1 more N at 4.01 Å]", "Mg": "4 N (2 at 2.07 and 2 at 2.09 Å) [MgN₄, with angles of 86, 105, 121 and 137°]", "Si": "4 N (2 at 1.78 and 2 at 1.81 Å) [SiN₄ tetrahedron, angles 105 to 116°]", "N1": "1 Si at 1.81 Å, 1 Mg at 2.07 Å and 4 Sr (3 at 2.60 to 2.64 and 1 at 2.97 Å)", "N2": "1 Si at 1.78 Å, 1 Mg at 2.09 Å and 5 Sr (4 at 2.57 to 2.96 and 1 at 3.49 Å)"}, "shortest_distances_of_other_pairs_Å": {"Mg–Si": 2.61, "Sr–Si": 3.1, "Sr–Sr": 3.39}, "lowest_mixture_of_other_formulas": [{"formula": "Sr4MgSi2N6", "space_group": "Fddd", "share_of_atoms": 0.619, "formation_energy_eV_per_atom": -1.235, "structure_is_by_analogy": true}, {"formula": "Sr7SiN6", "space_group": "Pbcn", "share_of_atoms": 0.222, "formation_energy_eV_per_atom": -0.924, "structure_is_from": "the Materials Project"}, {"formula": "SrMg2N2", "space_group": "P-3m1", "share_of_atoms": 0.159, "formation_energy_eV_per_atom": -0.872, "structure_is_from": "the Materials Project"}], "energy_above_that_mixture_meV_per_atom": -8}, "notes_on_the_results": {"notes": ["Through its 6 N, Sr1 shares faces with 2 Sr, edges with 4 Sr and 3 Si, and corners with 10 Sr (Sr–N–Sr 116 to 157°) and 6 Mg. Through its 7 N, Sr2 shares faces with 3 Sr, 1 Mg and 1 Si, edges with 5 Sr and 1 Mg, and corners with 9 Sr, 2 Mg and 4 Si. Through its 4 N, Mg shares faces with 2 Sr, edges with 2 Sr and 2 Si, and corners with 10 Sr. Through its 4 N, Si shares faces with 2 Sr, edges with 3 Sr and 2 Mg, and corners with 8 Sr.", "The relaxed crystal is itself among the listed phases, one built by analogy with a form of Sr₃MgGeN₄.", "No moments survive from a start with parallel spins.", "The band gap is direct, at Γ. The valence bands are as high at the zone-boundary point k = (0, 0, 0.5), to within 0.01 eV. Here k is in the reciprocal axes of the conventional cell."]}, "run_times": {"relaxation_and_ground_state": ["The learned potential PET-MAD, first guess at the structure, which DFT may not use (36 atoms): 11 s on 4 vCPUs (AMD EPYC).", "r²SCAN single point (36 atoms, 16 k-points, spin-polarised): 65 s on 4 vCPUs (AMD EPYC).", "r²SCAN single point (36 atoms, 72 k-points): 19 s on 16 vCPUs (AMD EPYC).", "r²SCAN relaxation (36 atoms, 16 k-points, 5 steps): 24 s on 16 vCPUs (AMD EPYC).", "r²SCAN single point with band energies, 2 runs (36 atoms, 16 k-points): 16 s (bands at 18 k-points) and 27 s (bands at 54 k-points) on 16 vCPUs (AMD EPYC).", "Together these used 28 vCPU-minutes."]}}